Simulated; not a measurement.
{"formula": "ZnNiGeO4", "space_group": "Cmcm", "property": "effective masses", "method": {"name": "r²SCAN+U without spin–orbit coupling or phonons, as the bare bands' conductivity masses, averaged over each edge's carriers at 300 K", "program": "The DFT code and BoltzTraP2 26.3.1", "known_error": "We have no test on magnets, whose masses depend strongly on the functional and the U."}, "notes": ["A carrier's mass is the harmonic mean over directions.", "The distance to the next band is the least at one k-point, among the states within 0.1 eV of the edge.", "The masses are averaged over magnetic domains.", "The moments are held in their order, which a real crystal may have lost at 300 K. Another order, even of nearly the same energy, can halve or double a heavy mass.", "These masses can depend strongly on the U, and with the same U two codes differed by a quarter in one of our tests. Real carriers in such a crystal may hop as small polarons, which are left out.", "The remaining notes are on the crystal's structure and ground state.", "In our tests on oxides of divalent Mn or Ni, the gap in r²SCAN with a U was mostly too narrow, by up to 1.8 eV.", "r²SCAN+U can choose the wrong magnetic order, or give one to a crystal that really has none."], "caution": "The crystal's structure or ground state is in some doubt; see the notes after the results.", "values": {"electron_mass_mₑ": 0.3, "electron_masses_by_direction_mₑ": {"along c": 0.27, "along b": 0.31, "along a": 0.34}, "electron_density_of_states_mass_mₑ": 0.3, "effective_density_of_conduction_states_at_300_K_per_cm3": 4.1e+18, "distance_to_the_next_conduction_band_of_its_spin_eV": 1.62, "hole_mass_mₑ": 2.3, "hole_masses_by_direction_mₑ": {"along a": 1.4, "along b": 3.3, "along c": 3.7}, "hole_density_of_states_mass_mₑ": 2.3, "effective_density_of_valence_states_at_300_K_per_cm3": 8.7e+19, "distance_to_the_next_valence_band_of_its_spin_eV": 0.1}, "structure": {"cell": {"a": 5.601, "b": 8.773, "c": 6.152}, "sites": [["Zn", "4c", 0, 0.3368, 0.25], ["Ni", "4a", 0, 0, 0], ["Ge", "4c", 0, 0.6519, 0.25], ["O", "8f", 0, 0.2321, 0.5209], ["O", "8g", 0.2392, 0.5157, 0.25]], "relaxed_in": "r²SCAN+U (U = 2.4 eV on Ni)", "starting_structure": "a calculated one from the Alexandria database"}, "ground_state": {"method": "r²SCAN+U", "program": "dft", "energy_above_hull_meV_per_atom": 89, "magnetic_order": "antiferromagnetic"}, "notes_on_the_results": {"notes": ["The magnetic cell is twice as large as the crystal's primitive cell. That folds the bands, so the next band can be the same one, brought from another wavevector.", "The remaining notes are on the crystal's structure and ground state.", "The crystal lies 89 meV per atom above another structure of this formula, one from OQMD in space group P4_122."]}, "run_times": {"this_property": ["r²SCAN+U single point with band energies, 6 runs (28 atoms, 144 k-points, spin-polarised): from 28 s (bands at 57 k-points) to 2.0 min (bands at 320 k-points) on 16 vCPUs (AMD EPYC), summing to 7.4 min.", "BoltzTraP2, band interpolation and Boltzmann transport (28 atoms, 14 bands, 576 irreducible k-points): 31 s on 4 vCPUs (Intel Xeon).", "Together these used 2.0 vCPU-hours."]}}